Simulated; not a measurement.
{"formula": "Zr4Co3Ir", "space_group": "Pmmm", "property": "Bader charges", "method": {"name": "r²SCAN, with Bader's analysis of the density", "program": "our DFT code", "known_error": "In our tests on over 100 crystals, our DFT code's and VASP's mean charges of an element differed by 0.01 e in the median, and by about 0.3 e at most, in perchlorates, where our DFT code's match a calculation with all the electrons."}, "notes": ["Sites are numbered by element in the order of the structure's list, and are given only where an element's atoms differ by 0.05 e or more.", "A Bader charge is not an oxidation state: in a salt it's usually smaller, and in an alloy it also counts how the atoms share the space.", "Our own script averages the atoms' charges, and gives any maximum of the density on a bond between two like atoms of a non-metal or metalloid to those atoms.", "Electrons between the atoms, as in an electride, count as an atom's unless the density has a maximum there.", "The values leave out spin–orbit coupling.", "The remaining notes are on the crystal's structure and ground state.", "r²SCAN can give a metal moments that are too large, or that the real one lacks, and can choose the wrong order."], "values": {"mean_charges_e": {"Zr": 1.44, "Co": -1.22, "Ir": -2.1}, "charges_of_unlike_sites_e": {"Zr1": 1.35, "Zr2": 1.54, "Zr3": 1.44, "Co1": -1.38, "Co2": -1.14}, "mean_basin_volumes_Å3": {"Zr": 14.0, "Co": 18.3, "Ir": 24.5}}, "structure": {"cell": {"a": 3.244, "b": 4.567, "c": 9.14}, "sites": [["Zr", "1a", 0, 0, 0], ["Zr", "1c", 0, 0, 0.5], ["Zr", "2r", 0, 0.5, 0.2443], ["Co", "1f", 0.5, 0.5, 0], ["Co", "2s", 0.5, 0, 0.2491], ["Ir", "1h", 0.5, 0.5, 0.5]], "relaxed_in": "r²SCAN", "starting_structure": "a calculated one from the Alexandria database"}, "ground_state": {"method": "r²SCAN", "program": "our DFT code", "energy_above_hull_meV_per_atom": 0, "magnetic_order": "ferromagnetic"}, "run_times": {"this_property": ["Our DFT code, r²SCAN single point with Bader charges (8 atoms, 640 k-points, spin-polarised): 43 s on 16 vCPUs (AMD EPYC)."]}}